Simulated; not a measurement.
{"formula": "Ba3Ca4Ag4", "space_group": "Immm", "property": "electric field gradients and quadrupole couplings", "method": {"name": "r²SCAN", "program": "dft", "known_error": "In our tests on 74 crystals, 83 quadrupole couplings of various elements lay typically 10% from the measured ones, and within 25% four times in five, though small ones can be far off."}, "notes": ["The gradients are for atoms at rest. Vzz is the tensor's principal value of largest size. A coupling is the size of eQVzz/h, for the isotope's tabulated quadrupole moment Q (Stone, IAEA, INDC(NDS)-0833, 2021). A site's number counts its element's sites in the structure's order."], "caution": "Some of these results are doubtful; see the notes after them.", "structure": {"cell": {"a": 4.43, "b": 9.777, "c": 18.122}, "sites": [["Ba", "2a", 0, 0, 0], ["Ba", "4j", 0.5, 0, 0.3949], ["Ca", "8l", 0, 0.3129, 0.3256], ["Ag", "4h", 0, 0.2153, 0.5], ["Ag", "4i", 0, 0, 0.2443]], "relaxed_in": "r²SCAN", "starting_structure": "a calculated one from the Alexandria database"}, "values": {"sites": {"Ba1": {"Vzz_1e21_V_per_m2": 4.04, "asymmetry": 0.53, "Vzz_axis": "along a", "isotope": "137Ba", "quadrupole_coupling_size_MHz": 23.0, "highest_NQR_line_MHz": 12.1}, "Ba2": {"Vzz_1e21_V_per_m2": -2.84, "asymmetry": 0.55, "Vzz_axis": "along a", "isotope": "137Ba", "quadrupole_coupling_size_MHz": 16.2, "highest_NQR_line_MHz": 8.51}, "Ca": {"Vzz_1e21_V_per_m2": 0.53, "asymmetry": 0.91, "isotope": "43Ca", "quadrupole_coupling_size_MHz": 0.521, "highest_NQR_line_MHz": 0.102}, "Ag1": {"Vzz_1e21_V_per_m2": -3.52, "asymmetry": 0.55}, "Ag2": {"Vzz_1e21_V_per_m2": 3.87, "asymmetry": 0.53}}}, "ground_state": {"method": "r²SCAN", "program": "dft", "energy_above_hull_meV_per_atom": 45, "magnetic_order": "none"}, "notes_on_the_results": {"notes": ["At Ca, Ag1 and Ag2, a coarser mesh of k-points may change the gradient by up to a quarter, or by 0.04 × 10²¹ V/m² where it is small.", "Where the asymmetry is near 1, Vzz's sign and axis say little."]}, "run_times": {"this_property": ["r²SCAN single point with electric field gradients (11 atoms, 540 k-points): 21 s on 16 vCPUs (AMD EPYC).", "r²SCAN single point with electric field gradients (11 atoms, 225 k-points): 20 s on 4 vCPUs (AMD EPYC).", "Together these used 6.9 vCPU-minutes."]}}